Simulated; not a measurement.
{"formula": "CaF2", "space_group": "Fm-3m", "property": "large polarons", "method": {"name": "r²SCAN, by Fröhlich's model and Feynman's solution of it, from the band masses, the Born charges and the vibrations at Γ", "program": "dft", "known_error": "In our tests on six simple semiconductors and halides, the electrons' coupling lay within 20% of the value that follows from measurements in five (listed by Devreese, arXiv:cond-mat/0004497) and was half of it in CuCl (whose measured phonon we took from memory), and holes, edges of d or f bands and compounds of Pb, Bi or Po weren't tested."}, "notes": ["Masses are in electron masses, at the polar phonons' energy from each band edge, and α is the Fröhlich coupling. The model leaves out short-range forces, which can trap a carrier whatever its α.", "The remaining notes are on the crystal's structure and ground state.", "The gap of a halide in r²SCAN is typically 25 to 35% too narrow, by our tests."], "caution": "The crystal's structure or ground state is in some doubt; see the notes after the results.", "structure": {"cell": {"a": 5.439}, "sites": [["Ca", "4a", 0, 0, 0], ["F", "8c", 0.25, 0.25, 0.25]], "relaxed_in": "r²SCAN", "starting_structure": "a measured one from the Crystallography Open Database"}, "values": {"electron_frohlich_coupling": 3.63, "electron_polaron_binding_meV": 225, "electron_polaron_mass_m_e": 1.3, "hole_frohlich_coupling": 8.15, "hole_polaron_binding_meV": null, "hole_polaron_mass_m_e": null, "mean_longitudinal_polar_phonon_meV": 59}, "ground_state": {"method": "r²SCAN", "program": "dft", "energy_above_hull_meV_per_atom": 0, "magnetic_order": "none"}, "notes_on_the_results": {"notes": ["ε∞ is 2.19 and ε₀ is 7.21, and 1/ε∞ − 1/ε₀, as a mean over directions, is 0.318. The longitudinal polar modes that screen most lie at about 59 meV.", "Electrons, at Γ: the conductivity mass is 0.56, and α uses ⟨√m⟩² = 0.56. Summed over the polar modes, α is 3.63, and with a mean phonon of 59 meV the length √(ħ/2mω) is 10.7 Å. The polaron is bound by 225 meV, and its mass is 1.3.", "Holes, at X: the conductivity mass is 2.0, and α uses ⟨√m⟩² = 2.9. Summed over the polar modes, α is 8.15, and with a mean phonon of 59 meV the length √(ħ/2mω) is 4.8 Å. The polaron is bound by 587 meV, and its mass is 460. With the band's anisotropy, the coupling is taken to add to the polaron's mass as α = 11.48 would in a round band. By direction and band, the masses run from about 0.82 to 8.1 or more, so one mass stands for them only roughly. The polaron's binding and mass count as no value, since so strongly coupled a carrier may well trap itself and hop, which a large polaron's model doesn't describe.", "The remaining notes are on the crystal's structure and ground state.", "Only estimates put some other structures of this formula higher, so one may still be lower. They rest partly on a stored DFT result in the DFT code's r²SCAN+rVV10, shifted by a fit to the scale of the DFT code's r²SCAN, and partly on a structure that a learned potential relaxed, and DFT didn't."]}, "run_times": {"this_property": ["r²SCAN DFPT Γ-point phonons, permittivity and Born charges with their ground state (3 atoms, 6×6×6 k-mesh): 9 s on 4 vCPUs (Intel Xeon).", "r²SCAN single point with band energies, 2 runs (3 atoms, 6×6×6 k-mesh): 2 s (bands at 49 k-points) and 2 s (bands at 56 k-points) on 4 vCPUs.", "Together these used 52 vCPU-seconds."]}}